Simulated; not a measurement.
{"formula": "Pt3O4", "space_group": "Pm-3n", "property": "band gap", "method": {"name": "HSE06, without phonons or spin–orbit coupling", "program": "dft", "known_error": "In our tests HSE06 closed several narrow gaps, of up to 0.3 eV, and an optical one of 0.75 eV. A zero can also be false where the real crystal has a lower symmetry."}, "notes": ["The calculation keeps the crystal's symmetry, so it could miss a gap that needs orbitals or charges to order, or atoms to pair."], "values": {"band_gap_eV": 0.0, "band_gap_with_spin_orbit_eV": null}, "structure": {"cell": {"a": 5.594}, "sites": [["Pt", "6c", 0.25, 0, 0.5], ["O", "8e", 0.25, 0.25, 0.25]], "relaxed_in": "r²SCAN", "starting_structure": "a measured one from the Crystallography Open Database"}, "ground_state": {"method": "r²SCAN", "program": "dft", "energy_above_hull_meV_per_atom": 0, "band_gap_eV": 0.0, "band_gap_with_spin_orbit_eV": 0.0, "magnetic_order": "none"}, "notes_on_the_results": {"notes": ["HSE06 with spin–orbit coupling wasn't run, since so plain a metal would have no gap with it either."]}, "run_times": {"this_property": ["HSE06 single point with band energies (14 atoms, 5×5×5 k-mesh, bands at 5 k-points): 66 s on 16 vCPUs (AMD EPYC).", "HSE06 single point (14 atoms, 5×5×5 k-mesh): 21 s on 16 vCPUs (AMD EPYC).", "Together these used 23 vCPU-minutes."]}}